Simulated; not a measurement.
{"material": "amorphous Si₅₉Mg₂₄P₁₇ oxide", "family": "silicate glasses and oxynitrides", "design": {"base": "Si", "second": "Mg", "second_percent": 24, "third": "P", "third_percent": 17, "fourth": null, "fourth_percent": 0, "nitrogen": 0}, "nominal_atomic_percent": {"Mg": 8.44, "O": 64.85, "P": 5.98, "Si": 20.74}, "method": "One cell of this glass, which learned potentials quenched from the melt and DFT then relaxed. One cell's values scatter about the glass's. Springs kept the hot anions from pairing. So fast a quench leaves more disorder than a real glass has, and the composition may really crystallise or unmix. VASP then calculated the cells in r²SCAN+rVV10 at one k-point, without spin. A cell counts as relaxed if no force is over 0.15 eV/Å. A learned potential proposes how the ions follow a strain or a field, and directions in which it slides are pinned. That can leave one cell's modulus a fifth too high. The moduli are Voigt's averages, an upper bound. Neighbours are counted within 1.32 times the cation's usual distance to its three nearest anions, and their means are over the cations. The mean bond length averages each kind of bond's median. The formation energy is from the elements' crystals and molecules, whose runs had their own cutoff and k-meshes, with no correction. The electrons' responses are plain r²SCAN's. The spectrum is of independent electrons on a finer mesh, with the empty bands raised by HSE06's shift. Tauc's line is fitted where α is 30,000 to 200,000 per cm, and no gap is given where it ends well below the cells' lowest transitions. The index is at 633 nm, from ε∞ in a finite field, with that spectrum's dispersion.", "check_against_measurements": {"summary": "Against measurements on dense films and bulk glasses of oxides and oxynitrides, this method's mean error, and its root-mean-square error in a change, were: density 1% low and 5% (45 cases); Young's modulus 18% low and 21% (29 cases); index 1% high and 3% (34 cases); dielectric constant κ 3% low and 37% (76 cases); Tauc gap 13% low and 23% (31 cases, and 1 with no value). Over amorphous materials of all sorts, they were 1% high and 2% for 50 bond lengths, and 1% high and 13% for 53 coordination numbers. No formation energy or thermal conductivity was compared.", "properties": {"density": {"bar": "met", "least_change_taken_as_resolved": "12%"}, "Young's modulus": {"bar": "missed, with an error in a change of 21% (23% among films), against a bar of 11% and 64% for predicting no change", "least_change_taken_as_resolved": "26%"}, "refractive index": {"bar": "missed, with an error in a change of 4.1% among films, against a bar of 3.5% and 19% for predicting no change", "least_change_taken_as_resolved": "7%"}, "dielectric constant κ": {"bar": "missed, with an error in a change of 37% (45% among films), against a bar of 15% and 90% for predicting no change", "least_change_taken_as_resolved": "57%"}, "Tauc gap": {"bar": "missed, with an error in a change of 23%, against a bar of 9% and 39% for predicting no change", "least_change_taken_as_resolved": "26%"}, "mean bond length": {"bar": "missed, with an error in a change of 2.7% among films, against a bar of 2% and 22% for predicting no change", "least_change_taken_as_resolved": "4%"}, "mean coordination number": {"bar": "missed, with an error in a change of 13% (15% among films), against a bar of 10% and 69% for predicting no change", "least_change_taken_as_resolved": "17%"}}}, "atoms_in_the_cell": {"Mg": 9, "O": 66, "P": 6, "Si": 21}, "density_g_per_cm3": 2.503, "youngs_modulus_gpa": 67.444, "mean_coordination": 4.167, "mean_bond_length_angstrom": 1.729, "formation_energy_ev_per_atom": -2.867, "bulk_modulus_gpa": 49.308, "shear_modulus_gpa": 26.51, "failures": [], "structure_from_the_learned_potential": {"cubic_cell_side_angstrom": 11.122, "positions_angstrom": {"Mg": [[5.598, 3.183, 2.085], [9.698, 1.928, 5.909], [1.587, 10.868, 9.491], [7.477, 3.84, 5.485], [1.825, 11.092, 6.559], [2.227, 4.991, 9.186], [7.224, 2.9, 10.652], [4.312, 2.089, 5.395], [5.138, 4.324, 7.583]], "O": [[6.157, 0.615, 7.856], [6.767, 5.271, 6.72], [8.398, 7.175, 5.741], [4.775, 9.503, 8.049], [8.495, 1.832, 4.117], [5.081, 1.76, 3.56], [2.946, 3.402, 4.072], [1.231, 3.313, 9.205], [1.004, 3.237, 2.239], [5.913, 4.051, 0.251], [1.722, 9.551, 7.979], [6.703, 7.799, 7.598], [8.808, 7.6, 3.236], [4.085, 9.324, 0.274], [4.258, 6.01, 0.598], [0.91, 4.055, 5.41], [2.29, 7.415, 0.856], [10.839, 5.955, 9.764], [10.996, 7.9, 7.948], [10.837, 0.283, 5.801], [2.121, 7.014, 8.611], [3.716, 8.151, 4.342], [3.705, 3.146, 1.604], [11.015, 5.425, 7.237], [0.122, 10.761, 3.128], [8.037, 8.305, 10.448], [10.45, 1.609, 0.973], [4.249, 4.857, 9.265], [7.136, 3.849, 3.513], [8.653, 5.62, 10.809], [6.211, 8.082, 3.404], [1.513, 9.772, 10.957], [11.118, 1.055, 9.686], [7.729, 9.441, 1.664], [2.541, 5.391, 2.346], [4.723, 0.602, 1.107], [1.684, 1.139, 8.076], [2.828, 5.815, 5.076], [8.74, 2.068, 10.066], [2.329, 9.393, 2.304], [10.561, 6.565, 1.118], [9.492, 3.505, 2.561], [6.268, 6.293, 10.056], [9.14, 10.705, 10.883], [7.465, 2.249, 1.699], [4.158, 0.222, 9.6], [6.451, 10.447, 10.696], [8.121, 1.94, 7.059], [4.835, 10.301, 3.31], [5.918, 2.7, 6.361], [10.703, 2.439, 7.522], [5.671, 9.282, 5.631], [7.13, 6.899, 1.338], [10.288, 8.896, 4.912], [1.771, 7.832, 6.258], [2.738, 0.713, 2.995], [10.607, 6.248, 4.762], [8.753, 6.413, 8.196], [3.804, 0.517, 6.725], [10.519, 4.137, 0.272], [9.409, 3.991, 5.6], [3.451, 3.714, 6.541], [1.988, 5.125, 11.075], [6.4, 2.95, 8.732], [4.32, 7.265, 6.704], [1.661, 10.137, 4.804]], "P": [[0.591, 2.127, 8.555], [8.14, 2.772, 2.983], [2.738, 5.961, 0.915], [6.727, 2.038, 7.546], [10.194, 5.641, 0.055], [1.438, 8.058, 7.782]], "Si": [[2.531, 9.021, 0.743], [7.49, 8.025, 2.431], [4.641, 11.114, 8.007], [5.389, 8.461, 7.002], [11.05, 10.289, 4.702], [1.756, 10.572, 3.187], [5.108, 8.977, 4.141], [2.503, 4.272, 5.378], [9.55, 7.468, 4.646], [2.546, 3.691, 2.486], [10.691, 4.909, 5.712], [10.697, 3.095, 1.532], [10.344, 6.414, 8.291], [5.143, 5.205, 10.567], [9.768, 1.09, 10.698], [7.621, 6.598, 7.036], [7.864, 9.764, 0.07], [4.372, 0.618, 2.71], [3.159, 7.275, 5.568], [7.527, 6.827, 10.9], [4.867, 10.686, 10.979]]}}, "structure_relaxed_by_dft": {"cubic_cell_side_angstrom": 11.08, "positions_angstrom": {"Mg": [[5.59, 3.176, 2.065], [9.644, 1.915, 5.9], [1.665, 10.878, 9.476], [7.423, 3.87, 5.446], [1.784, 11.058, 6.539], [2.217, 4.988, 9.145], [7.228, 2.922, 10.603], [4.317, 2.069, 5.375], [5.123, 4.295, 7.563]], "O": [[6.1, 0.63, 7.872], [6.716, 5.266, 6.694], [8.389, 7.117, 5.716], [4.747, 9.466, 8.042], [8.459, 1.812, 4.101], [5.085, 1.764, 3.542], [2.958, 3.387, 4.057], [1.218, 3.323, 9.177], [1.005, 3.206, 2.255], [5.896, 4.041, 0.253], [1.724, 9.54, 7.971], [6.701, 7.8, 7.571], [8.776, 7.568, 3.209], [4.063, 9.264, 0.264], [4.235, 6.002, 0.588], [0.896, 3.99, 5.376], [2.26, 7.382, 0.871], [10.809, 5.926, 9.729], [10.957, 7.885, 7.936], [10.786, 0.28, 5.793], [2.125, 7.013, 8.607], [3.687, 8.111, 4.322], [3.698, 3.117, 1.581], [10.996, 5.419, 7.192], [0.108, 10.74, 3.114], [8.02, 8.263, 10.39], [10.413, 1.589, 0.975], [4.22, 4.826, 9.228], [7.11, 3.837, 3.487], [8.629, 5.581, 10.768], [6.18, 8.043, 3.395], [1.486, 9.747, 10.913], [0.022, 1.058, 9.648], [7.679, 9.408, 1.639], [2.536, 5.365, 2.341], [4.694, 0.596, 1.091], [1.696, 1.168, 8.037], [2.785, 5.784, 5.083], [8.732, 2.079, 10.012], [2.322, 9.372, 2.292], [10.523, 6.553, 1.108], [9.458, 3.486, 2.564], [6.244, 6.263, 9.99], [9.107, 10.662, 10.818], [7.444, 2.238, 1.682], [4.076, 0.217, 9.569], [6.412, 10.398, 10.621], [8.102, 1.84, 7.064], [4.805, 10.267, 3.292], [5.928, 2.683, 6.341], [10.661, 2.44, 7.495], [5.633, 9.266, 5.615], [7.094, 6.861, 1.321], [10.26, 8.847, 4.9], [1.758, 7.819, 6.257], [2.723, 0.737, 2.985], [10.582, 6.195, 4.705], [8.721, 6.369, 8.176], [3.777, 0.508, 6.682], [10.494, 4.122, 0.285], [9.35, 3.972, 5.59], [3.448, 3.679, 6.524], [1.974, 5.102, 11.033], [6.408, 2.961, 8.7], [4.306, 7.233, 6.684], [1.653, 10.107, 4.787]], "P": [[0.594, 2.138, 8.521], [8.109, 2.752, 2.971], [2.72, 5.939, 0.912], [6.719, 2.019, 7.535], [10.166, 5.618, 0.056], [1.438, 8.051, 7.779]], "Si": [[2.503, 8.981, 0.734], [7.453, 7.992, 2.413], [4.594, 11.075, 7.98], [5.368, 8.436, 6.986], [11.0, 10.248, 4.685], [1.745, 10.549, 3.17], [5.077, 8.945, 4.123], [2.489, 4.236, 5.367], [9.528, 7.422, 4.612], [2.546, 3.667, 2.474], [10.651, 4.873, 5.681], [10.66, 3.074, 1.536], [10.313, 6.39, 8.259], [5.116, 5.185, 10.521], [9.745, 1.082, 10.644], [7.595, 6.577, 7.015], [7.83, 9.725, 0.044], [4.358, 0.627, 2.695], [3.133, 7.247, 5.557], [7.501, 6.788, 10.844], [4.833, 10.633, 10.929]]}}, "run_times": ["melt and quench on the learned potential PET-MAD-S 1.6 (with VASP's single points, to correct its pressure), 6 runs (100 to 102 atoms): 4,535 to 6,108 s each on 4 vCPUs (AMD EPYC).", "r²SCAN+rVV10 relaxation in VASP, 6 runs (100 to 102 atoms): 176 to 552 s each on 16 vCPUs (AMD EPYC, Intel Xeon).", "r²SCAN response to a field in VASP, 4 runs (100 to 102 atoms): 704 to 1,125 s each on 16 vCPUs (AMD EPYC, Intel Xeon).", "r²SCAN response to a field in VASP (again, by damped steps, as the Born charges had missed their sum rule), 2 runs (100 to 102 atoms): 773 to 914 s each on 16 vCPUs (Intel Xeon).", "r²SCAN+rVV10 force constants in VASP, 4 runs (100 to 102 atoms): 329 to 508 s each on 16 vCPUs (AMD EPYC, Intel Xeon).", "r²SCAN+rVV10 elastic constants in VASP, 6 runs (100 to 102 atoms): 524 to 1,371 s each on 16 vCPUs (AMD EPYC, Intel Xeon).", "HSE06 levels in VASP, 4 runs (100 to 102 atoms): 102 to 194 s each on 16 vCPUs (AMD EPYC, Intel Xeon).", "r²SCAN optical spectrum in VASP, 4 runs (100 to 102 atoms): 395 to 463 s each on 16 vCPUs (AMD EPYC, Intel Xeon)."]}